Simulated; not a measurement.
{"formula": "SrZn2In3", "space_group": "C2/m", "property": "optical response and colour of a metal", "method": {"name": "r²SCAN", "program": "dft", "known_error": "In our tests on 21 metals, its reflectance near 633 nm missed the measured one by 4 percentage points in the median, but by 19 to 28 in copper, TiN and AuAl₂, and in an earlier test by 38 in VN."}, "notes": ["The spectrum is that of independent particles, without local fields or spin–orbit coupling. The free electrons' damping isn't calculated, but taken as 0.1 eV. The transitions between bands are smeared by 0.1 eV, and their lifetimes, which would smooth peaks and dips, are left out.", "A reflectance is a flat surface's at normal incidence, and the colour is that of its mirror reflection in daylight. They and ε are means over polarisations. The film is free-standing and has that mean ε, and the sunlight is AM1.5G. The sphere is far smaller than the wavelength, and a value for a range is a mean over photon energy.", "The lowest plasmon is taken as the first energy at which ε₁ rises through zero with an ε₂ under 2, or under 5 if that zero is sharp. The strongest peak of energy loss can lie far higher. Over 8 eV ε₁ often grazes zero, so the plasmon can be many eV wide, and another zero could have counted. Its energy hasn't been tested against measurement."], "caution": "The crystal's structure or ground state is in some doubt; see the notes after the results.", "values": {"unscreened_plasma_energy_of_free_electrons_eV": 4.31, "least_unscreened_plasma_energy_over_polarisations_eV": 2.41, "polarisation_of_plasmon_and_onset": "in the direction in which the crystal conducts best", "lowest_plasmon_eV": 11.16, "interband_onset_eV": null, "reflectance_percent": {"450 nm": 66, "550 nm": 68, "633 nm": 67, "650 nm": 67}, "permittivity_at_633_nm": {"ε1": -9.6, "ε2": 27}, "interband_ε2": {"0.5 eV": 76, "0.75 eV": 61, "1 eV": 55, "1.25 eV": 42, "1.5 eV": 35, "2 eV": 27, "3 eV": 14, "5 eV": 3.0}, "plasmonic_quality_−ε1/ε2_at_633_nm": 0.35, "colour_CIELAB": {"L*": 86, "a*": 0, "b*": 1, "C*": 1}, "sunlight_absorbed_by_an_opaque_piece_percent": 31, "daylight_through_a_10_nm_film_percent": 17, "width_of_hyperbolic_range_eV": 0.0, "absorption_of_a_small_sphere_in_water_um2_per_um3": {"400 to 700 nm": 12, "700 to 1350 nm": 3.2}, "mean_interband_ε2_from_800_to_2500_nm": 52}, "structure": {"cell": {"a": 18.329, "b": 4.544, "c": 8.476, "beta": 124}, "sites": [["Sr", "4i", 0.1472, 0, 0.2037], ["Zn", "4i", 0.1888, 0, 0.7091], ["Zn", "4i", 0.4885, 0, 0.1281], ["In", "4i", 0.0218, 0, 0.6937], ["In", "4i", 0.3273, 0, 0.0915], ["In", "4i", 0.3697, 0, 0.505]], "relaxed_in": "r²SCAN", "starting_structure": "a calculated one from the Alexandria database"}, "ground_state": {"method": "r²SCAN", "program": "dft", "energy_above_hull_meV_per_atom": 80, "magnetic_order": "none"}, "notes_on_the_results": {"notes": ["The free electrons' plasma energy is 4.31 eV (5.0 along b, 5.0 at 58° from a and 2.4 at 24° from c). The plasmon is given for light polarised in the direction in which the crystal conducts best. With the transitions between bands, the lowest plasmon lies at 11.16 eV, where that polarisation's ε₁ rises through zero and ε₂, with the free electrons' part, is 0.34.", "For light polarised in the direction in which the crystal conducts best, the ε₂ of the transitions between bands is already over 1 at 0.3 eV, the lowest energy that is looked at, so no onset is given. A clear window, in which it stays under 1 just above the plasmon, is looked for only where the plasmon lies under 5 eV.", "At 633 nm, by axis, ε is −16 + 25i along b, −15 + 24i at 47° from a and 2.4 + 33i at 13° from c. Depending on the polarisation, the reflectance runs from 61 to 71%, a contrast of 10 points.", "The absorption of a small sphere of it in water has no strong, clear peak between 0.5 and 5 eV, but rises to 130 μm² per μm³ by 5 eV. The sphere's plasmon needs ε₁ near −3.5 and a small ε₂.", "From 0.32 eV to 2.03 eV, ε₁ is negative for one polarisation and positive for another. But to count as hyperbolic it has to be larger in size than ε₂ in both, and no such range is 0.05 eV wide. Within that stretch it comes nearest at 0.60 eV, where ε is −47 + 89i at 60° from a and 23 + 50i at 26° from c.", "The remaining notes are on the crystal's structure and ground state.", "The crystal's relaxation moved far from the starting structure."]}, "run_times": {"this_property": ["r²SCAN single point with independent-particle optics (12 atoms, 200 k-points, 100-point k-mesh for the optics, 167 bands, k·p interpolation between the k-points): 63 s on 16 vCPUs (AMD EPYC)."]}}